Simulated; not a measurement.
{"material": "Zn on F-terminated diamond(001)", "family": "contacts to diamond", "design": {"semiconductor": "diamond", "face": "(001)", "contact": "Zn", "termination": "F"}, "name": "Zn on F-terminated diamond(001)", "semiconductor": "diamond", "semiconductor_face": "(001)", "contact": "Zn", "contact_structure": "hcp", "contact_space_group": "P6_3/mmc", "spin": "none, so any magnetic order is left out", "terminating_element": "F", "segregated_element": null, "method": "Periodic cells of alternating semiconductor and contact, each with two interfaces and its own orientation of the contact, which takes the strain. The learned potential PET-MAD chose each cell's endings and arrangement. Our DFT code then relaxed all but the semiconductor's middle in r²SCAN (PAW, 480 eV). A barrier joins r²SCAN's Fermi level to the bulk's HSE06 band edges through the electrostatic potential in that middle, with spin–orbit coupling in the valence edge. It and the interface energy are means of the cell's two interfaces. The interface energy is against the bulk semiconductor and the strained contact, whose strain energy is the learned potential's, at the chemical potentials given, which are in the middle of any range that is left free, and against the pure element for any added atoms. That with no reservoir has each cell at the potentials that favour it least, of those that the two crystals allow. A relaxation has settled once its forces are under 0.12 eV/Å and the next step promises under 0.03 eV, or once they are under 0.35 eV/Å and two steps have gained under 0.03 eV.", "check_against_measurements": {"summary": "This method failed its comparison with measurements on such contacts. Against published hole barriers of 38 contacts on bare or terminated diamond, it was 0.62 eV off (root mean square), and 0.31 eV too high on average. The difference between two contacts or terminations was 0.66 eV off, which ties with the 0.67 eV of predicting none. Compounds and interface energies are unchecked. That comparison came before terminated faces were made to keep their order, and a rerun of most of those cases was no better. The calculated gap is 5.30 eV, against a measured 5.47 (as quoted by Baumann and Nemanich, Journal of Applied Physics 83, 2072, 1998). So these values are this method's, and aren't known to be a real contact's.", "properties": {}}, "notes": ["with one cell, the barrier is that of the arrangement found, and another search could give a different one", "the interface energy includes the added atoms' binding, against their own gas or crystal, so it can be negative", "every interface is clean and at 0 K; the search lets the outer 3 to 4 Å of each crystal mix, which for a reactive metal can take up most or all of the contact, as that may be only 11 Å thick", "the search is short and can miss the lowest arrangement, and the barriers have no image lowering or band bending", "the k-mesh is shifted to leave out the zone's centre, so states at a band's very edge aren't sampled; a negative barrier means that the Fermi level lies in the band, and its size is rough", "VASP supplied the band edges' small steps from the k-mesh to the true extrema, and the spin–orbit shift", "each face has one terminating atom for each of its outer atoms, and the search favoured arrangements that keep that layer on it under the contact"], "caution": "Some of these results are doubtful; see the notes after them.", "electron_barrier_eV": 1.26, "hole_barrier_eV": 4.04, "hse06_band_gap_eV": 5.3, "interface_energy_J_per_m2": -3.48, "interface_energy_with_no_reservoir_J_per_m2": -3.48, "values_are": "means over the cells", "cells_without_a_result": 0, "barrier_standard_error_eV": 0.23, "barrier_standard_error_is": "from the 0.23 eV by which such a contact's cells usually scatter", "chemical_potentials_against_the_elements_eV": {"C": 0.0, "Zn": 0.0}, "cells": [{"contact_face": "(10-10)", "contact_strains_percent": [5.2, -4.2], "area_angstrom2": 25.4, "formula": "C88F8Zn24", "electron_barrier_eV": 1.26, "hole_barrier_eV": 4.04, "interface_energy_J_per_m2": -3.48, "k_mesh": [6, 6, 1], "largest_force_eV_per_angstrom": 0.312, "relaxation_settled": true, "thickest_mixed_layer_angstrom": 0.0, "contact_atoms": 24, "contact_atoms_over_3.6_angstrom_from_the_semiconductors": 24, "structure_from_the_learned_potential": {"lattice_angstrom": [[5.035, 0.0, 0.0], [0.0, 5.035, 0.0], [-1.201, -0.064, 38.637]], "species": ["Zn", "Zn", "Zn", "Zn", "Zn", "Zn", "Zn", "Zn", "F", "F", "F", "F", "C", "C", "C", "C", "C", "C", "C", "C", "C", "C", "C", "C", "C", "C", "C", "C", "C", "C", "C", "C", "C", "C", "C", "C", "C", "C", "C", "C", "C", "C", "C", "C", "C", "C", "C", "C", "C", "C", "C", "C", "C", "C", "C", "C", "C", "C", "C", "C", "C", "C", "C", "C", "C", "C", "C", "C", "C", "C", "C", "C", "C", "C", "C", "C", "C", "C", "C", "C", "C", "C", "C", "C", "C", "C", "C", "C", "C", "C", "C", "C", "C", "C", "C", "C", "C", "C", "C", "C", "F", "F", "F", "F", "Zn", "Zn", "Zn", "Zn", "Zn", "Zn", "Zn", "Zn", "Zn", "Zn", "Zn", "Zn", "Zn", "Zn", "Zn", "Zn"], "cartesian_positions_angstrom": [[3.278, 1.286, -16.356], [3.278, 3.804, -16.356], [0.765, 0.027, -16.333], [0.758, 2.545, -16.325], [2.642, 0.026, -13.989], [5.158, 3.801, -13.946], [5.158, 1.284, -13.944], [2.653, 2.544, -13.954], [2.517, 3.795, -10.982], [5.04, 3.799, -10.987], [5.048, 1.254, -10.981], [2.522, 1.247, -10.976], [2.519, 3.331, -9.702], [2.521, 1.715, -9.702], [5.036, 1.719, -9.702], [5.045, 3.337, -9.703], [1.261, 1.342, -8.91], [1.264, 3.707, -8.9], [3.779, 1.346, -8.904], [3.78, 3.705, -8.91], [1.262, 0.009, -8.088], [3.775, 5.039, -8.091], [1.261, 2.522, -7.922], [3.778, 2.529, -7.924], [2.518, 5.035, -7.163], [0.002, 0.005, -7.166], [2.522, 2.523, -7.067], [-0.001, 2.524, -7.07], [2.518, 1.248, -6.229], [0.002, 3.795, -6.227], [5.036, 1.253, -6.227], [2.519, 3.792, -6.222], [1.261, 1.25, -5.337], [1.259, 3.793, -5.334], [3.78, 3.792, -5.336], [3.775, 1.247, -5.34], [1.256, 2.521, -4.451], [3.779, 2.518, -4.454], [3.778, 0.004, -4.444], [1.259, 0.005, -4.443], [2.518, 2.518, -3.561], [2.518, 0.0, -3.561], [0.0, 2.518, -3.561], [0.0, 0.0, -3.561], [2.518, 3.777, -2.67], [2.518, 1.259, -2.67], [0.0, 3.777, -2.67], [0.0, 1.259, -2.67], [3.777, 1.259, -1.78], [3.777, 3.777, -1.78], [1.259, 1.259, -1.78], [1.259, 3.777, -1.78], [3.777, 2.518, -0.89], [3.777, 5.036, -0.89], [1.259, 2.518, -0.89], [1.259, 5.036, -0.89], [0.0, 0.0, 0.0], [0.0, 2.518, 0.0], [2.518, 0.0, 0.0], [2.518, 2.518, 0.0], [0.0, 1.259, 0.89], [0.0, 3.777, 0.89], [2.518, 1.259, 0.89], [2.518, 3.777, 0.89], [1.259, 3.777, 1.78], [1.259, 1.259, 1.78], [3.777, 3.777, 1.78], [3.777, 1.259, 1.78], [1.259, 0.0, 2.67], [1.259, 2.518, 2.67], [3.777, 0.0, 2.67], [3.777, 2.518, 2.67], [2.518, 2.518, 3.561], [2.518, 0.0, 3.561], [5.036, 2.518, 3.561], [5.036, 0.0, 3.561], [5.036, 3.79, 4.449], [2.521, 1.245, 4.45], [2.517, 3.79, 4.446], [5.037, 1.246, 4.449], [1.261, 1.243, 5.334], [1.261, 3.79, 5.334], [3.774, 3.788, 5.332], [3.78, 1.243, 5.337], [1.261, 2.517, 6.172], [3.774, 2.518, 6.176], [1.261, -0.001, 6.277], [3.777, 5.031, 6.278], [0.002, 2.52, 7.026], [2.515, 2.516, 7.032], [5.037, 5.039, 7.203], [2.519, 0.001, 7.206], [5.041, 1.345, 8.015], [5.035, 3.698, 8.013], [2.52, 1.342, 8.022], [2.517, 3.694, 8.018], [3.783, 1.713, 8.812], [1.256, 3.331, 8.816], [1.261, 1.717, 8.814], [3.778, 3.33, 8.814], [3.781, 3.79, 10.095], [1.261, 1.257, 10.096], [3.79, 1.251, 10.092], [1.263, 3.794, 10.096], [3.599, 2.482, 13.027], [1.093, 1.224, 13.019], [1.096, 3.742, 13.015], [3.61, 5.0, 13.064], [0.466, 2.482, 15.4], [0.459, 4.999, 15.408], [2.981, 1.223, 15.431], [2.982, 3.74, 15.43], [1.175, 1.223, 17.678], [1.176, 3.74, 17.677], [3.704, 2.482, 17.714], [3.694, 4.999, 17.724], [1.368, 2.48, 19.994], [1.378, 4.998, 19.984], [3.896, 3.738, 20.031], [3.897, 1.221, 20.031]]}, "structure_relaxed_in_r2scan": {"lattice_angstrom": [[5.035, 0.0, 0.0], [0.0, 5.035, 0.0], [-1.284, -0.06, 39.203]], "species": ["Zn", "Zn", "Zn", "Zn", "Zn", "Zn", "Zn", "Zn", "F", "F", "F", "F", "C", "C", "C", "C", "C", "C", "C", "C", "C", "C", "C", "C", "C", "C", "C", "C", "C", "C", "C", "C", "C", "C", "C", "C", "C", "C", "C", "C", "C", "C", "C", "C", "C", "C", "C", "C", "C", "C", "C", "C", "C", "C", "C", "C", "C", "C", "C", "C", "C", "C", "C", "C", "C", "C", "C", "C", "C", "C", "C", "C", "C", "C", "C", "C", "C", "C", "C", "C", "C", "C", "C", "C", "C", "C", "C", "C", "C", "C", "C", "C", "C", "C", "C", "C", "C", "C", "C", "C", "F", "F", "F", "F", "Zn", "Zn", "Zn", "Zn", "Zn", "Zn", "Zn", "Zn", "Zn", "Zn", "Zn", "Zn", "Zn", "Zn", "Zn", "Zn"], "cartesian_positions_angstrom": [[3.334, 1.282, -16.727], [3.334, 3.799, -16.727], [0.816, 0.023, -16.721], [0.815, 2.54, -16.721], [2.574, 0.023, -14.413], [5.089, 3.799, -14.404], [5.089, 1.282, -14.403], [2.572, 2.54, -14.407], [2.519, 3.786, -10.988], [5.036, 3.775, -10.983], [5.031, 1.248, -10.993], [2.52, 1.254, -10.973], [2.521, 3.333, -9.716], [2.515, 1.708, -9.704], [5.036, 1.702, -9.724], [5.035, 3.327, -9.711], [1.253, 1.336, -8.907], [1.261, 3.698, -8.91], [3.781, 1.337, -8.911], [3.778, 3.701, -8.907], [1.262, -0.003, -8.096], [3.776, 5.038, -8.094], [1.259, 2.518, -7.926], [3.774, 2.518, -7.928], [2.518, 5.035, -7.167], [0.003, 0.001, -7.172], [2.518, 2.52, -7.068], [-0.003, 2.518, -7.072], [2.518, 1.247, -6.229], [0.002, 3.79, -6.232], [5.035, 1.246, -6.231], [2.518, 3.79, -6.226], [1.258, 1.244, -5.341], [1.258, 3.791, -5.339], [3.78, 3.791, -5.341], [3.778, 1.245, -5.34], [1.259, 2.517, -4.454], [3.776, 2.518, -4.454], [3.777, -0.0, -4.444], [1.259, 0.0, -4.444], [2.518, 2.518, -3.561], [2.518, 0.0, -3.561], [0.0, 2.518, -3.561], [0.0, 0.0, -3.561], [2.518, 3.777, -2.67], [2.518, 1.259, -2.67], [0.0, 3.777, -2.67], [0.0, 1.259, -2.67], [3.777, 1.259, -1.78], [3.777, 3.777, -1.78], [1.259, 1.259, -1.78], [1.259, 3.777, -1.78], [3.777, 2.518, -0.89], [3.777, 5.036, -0.89], [1.259, 2.518, -0.89], [1.259, 5.036, -0.89], [0.0, 0.0, 0.0], [0.0, 2.518, 0.0], [2.518, 0.0, 0.0], [2.518, 2.518, 0.0], [0.0, 1.259, 0.89], [0.0, 3.777, 0.89], [2.518, 1.259, 0.89], [2.518, 3.777, 0.89], [1.259, 3.777, 1.78], [1.259, 1.259, 1.78], [3.777, 3.777, 1.78], [3.777, 1.259, 1.78], [1.259, 0.0, 2.67], [1.259, 2.518, 2.67], [3.777, 0.0, 2.67], [3.777, 2.518, 2.67], [2.518, 2.518, 3.561], [2.518, 0.0, 3.561], [5.036, 2.518, 3.561], [5.036, 0.0, 3.561], [5.038, 3.789, 4.448], [2.518, 1.246, 4.45], [2.517, 3.789, 4.449], [5.04, 1.246, 4.449], [1.261, 1.245, 5.343], [1.259, 3.792, 5.341], [3.778, 3.79, 5.336], [3.779, 1.245, 5.336], [1.258, 2.519, 6.181], [3.772, 2.517, 6.176], [1.262, 0.0, 6.286], [3.777, 5.035, 6.279], [-0.004, 2.519, 7.03], [2.517, 2.518, 7.036], [5.034, 5.036, 7.204], [2.522, 0.001, 7.208], [5.041, 1.339, 8.015], [5.038, 3.698, 8.014], [2.517, 1.338, 8.02], [2.514, 3.698, 8.019], [3.78, 1.704, 8.821], [1.257, 3.332, 8.828], [1.26, 1.707, 8.828], [3.776, 3.328, 8.817], [3.775, 3.786, 10.085], [1.265, 1.253, 10.097], [3.779, 1.248, 10.089], [1.263, 3.783, 10.099], [3.693, 2.481, 13.418], [1.178, 1.222, 13.414], [1.178, 3.74, 13.414], [3.692, 4.999, 13.422], [0.413, 2.481, 15.72], [0.412, 4.999, 15.72], [2.93, 1.222, 15.726], [2.93, 3.74, 15.726], [1.085, 1.222, 17.953], [1.085, 3.74, 17.953], [3.604, 2.481, 17.957], [3.603, 4.999, 17.958], [1.401, 2.481, 20.234], [1.403, 4.999, 20.234], [3.921, 3.74, 20.239], [3.921, 1.222, 20.239]]}}], "notes_on_the_results": {"notes": ["the learned potential has this contact's own cell up to 12% from r²SCAN's, so its choice of cells, and the strain energy that the interface energy rests on, are less sure"]}, "run_times": ["structure search with the learned potential PET-MAD (120 atoms): 858 s on 16 vCPUs (AMD EPYC).", "r²SCAN relaxation in our DFT code (120 atoms): 823 s on 16 vCPUs (Intel Xeon).", "r²SCAN single point in our DFT code (120 atoms): 341 s on 16 vCPUs (AMD EPYC)."]}